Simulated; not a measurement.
{"formula": "HgSe", "space_group": "P6_3mc", "property": "surface energy and work function", "of": {"face": "(2 1 -3 0)", "termination": "HgSe, with HgSe at 0.95 Å beneath it as cut"}, "method": {"name": "r²SCAN+rVV10 on a slab", "program": "dft", "known_error": "In our r²SCAN tests, work functions were 0.2 eV too low on average and up to 0.7 (37 faces of 16 crystals), and five elements' mean surface energies within 21% of measurement; compounds' are untested."}, "notes": ["The surface stress is rough: in our test on one face of a metal, it went from 0.8 to 1.9 N/m with the mesh and the thickness.", "The cut breaks 9.8 Hg–Se (2.66 Å) bonds per nm², for the two new faces together.", "The slab is bare and stoichiometric. A learned potential (PET-OMat) chose its cut and starting positions, from which r²SCAN+rVV10 relaxed it, with its middle held. A reconstruction may have been missed, and no other thickness was tried.", "The values leave out spin–orbit coupling."], "caution": "Some of these results are doubtful; see the notes after them.", "values": {"surface_energy_J_per_m2": 0.36, "work_function_eV": null, "tensile_surface_stress_averaged_over_directions_N_per_m": 0.1, "outer_atoms_move_out_from_slab_middle_A": {"Hg": -0.98, "Se": 0.32}}, "structure": {"cell": {"a": 4.343, "c": 7.109}, "sites": [["Hg", "2b", "1/3", "2/3", 0], ["Se", "2b", "1/3", "2/3", 0.3753]], "relaxed_in": "r²SCAN+rVV10", "starting_structure": "a calculated one from the Open Quantum Materials Database", "slab": {"atoms": 32, "thickness_A": 11.4, "surface_cell": {"a": 7.11, "b": 11.49, "gamma": 90.0}}}, "ground_state": {"method": "r²SCAN+rVV10", "program": "dft", "energy_above_hull_meV_per_atom": 29, "magnetic_order": "none"}, "notes_on_the_results": {"notes": ["The crystal has next to no gap, but the slab has one of 0.88 eV, and its Fermi level is taken at the middle of that. So its levels are unreliable, and aren't given as values.", "Relaxing moves Hg atoms by up to 1.2 Å, so the values are of a face that has rearranged, and may no longer end as it was cut.", "The atoms of so soft a crystal can stay where the learned potential left them, with forces under the limit, so the outer atoms' moves are unsure.", "Another cut of this face gives 0.27 J/m².", "The remaining notes are on the crystal's structure and ground state.", "The crystal lies 29 meV per atom above another structure of this formula, one from the Materials Project in space group P3_221.", "The ground state's bands, in r²SCAN+rVV10, touch or overlap only slightly, and that functional can close a real gap."]}, "run_times": {"this_property": ["The learned potential PET-OMat, first guess at the structure, which DFT may not use (4 atoms): 7 s on 4 vCPUs (AMD EPYC).", "The learned potential PET-OMat, screening and relaxations of candidate slabs, 3 runs (at most 112 atoms): from 24 s (1 face) to 2.3 min (12 faces) on 16 vCPUs (AMD EPYC), summing to 3.4 min.", "r²SCAN+rVV10 relaxation in a fixed cell, 4 runs (cell with vacuum): from 27 s (16 atoms, 54 k-points, 6 steps) to 1.9 min (32 atoms, 24 k-points, 6 steps) on 16 vCPUs (AMD EPYC), summing to 4.8 min.", "r²SCAN+rVV10 single point, 5 runs: from 40 s (4 atoms, 1,840 k-points) to 1.8 min (16 atoms, 104 k-points, cell with vacuum) on 16 vCPUs, summing to 5.2 min.", "r²SCAN+rVV10 single point, 2 runs (4 atoms): 2.0 min (1,872 k-points) and 3.2 min (1,920 k-points) on 4 vCPUs (Intel Xeon).", "r²SCAN+rVV10 single point with band energies, 4 runs (cell with vacuum): from 69 s (16 atoms, 104 k-points, bands at 26 k-points) to 2.5 min (28 atoms, 64 k-points, bands at 16 k-points) on 16 vCPUs, summing to 6.9 min.", "Together these used 5.8 vCPU-hours.", "These runs were for 4 cuts of its faces together."]}}